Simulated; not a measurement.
{"formula": "Cu2MoO4(SeO3)", "space_group": "P2_1/c", "property": "one free layer's structure and bands, and the energy to peel it off the crystal", "method": {"name": "r²SCAN+rVV10, with HSE06 for the gap that is marked so", "program": "dft", "known_error": "Layers with moments or a Hubbard U are all but untested against measurement, and in our tests of r²SCAN+rVV10 on others its exfoliation energies lay within the wide scatter of measurements for three crystals and 35% under the one measurement for a fourth, the gaps of 11 monolayers were on average a fifth narrower than tunnelling spectra give on a substrate (which itself narrows them), and the ionisation energies of three dichalcogenides were within 0.15 eV of the usual values on a substrate, so that with the narrow gaps their affinities came out 0.4 to 0.6 eV too large, while wide-gap BN's ionisation energy was 1.5 eV too small. Those tests were all without HSE06."}, "notes": ["X lies along the layer's a, and Y along its b.", "The layer's values leave out spin–orbit coupling.", "The free layer keeps the order of spins that it has within the crystal, and no other was tried.", "The layer was relaxed with about 14 Å of vacuum between its images, keeping its symmetry, and wasn't tested for distortions or unstable vibrations. Its cell is converged to about 0.3% by its stress, with any steps made between relaxations in fixed cells.", "The space group and the ground state are the bulk crystal's, as are the sizes of the errors in the later notes, though their warnings about the method hold for the layer too.", "The remaining notes are on the crystal's structure and ground state.", "r²SCAN binds monovalent Cu in oxides too weakly against divalent Cu and the metal, by about 0.1 eV for each Cu atom in our test against measurement. So it makes Cu₂O unstable against CuO and Cu, though the real one is stable.", "Without a U, the gap in r²SCAN+rVV10 of a compound with moments on an open d shell can be several times too narrow.", "r²SCAN+rVV10 can choose the wrong magnetic order, or give one to a crystal that really has none."], "caution": "Some of these results are doubtful; see the notes after them.", "values": {"exfoliation_energy_meV_per_Å2": 47.5, "exfoliation_energy_meV_per_atom": 81, "layer_band_gap_eV": 1.53, "layer_gap_is_direct": null, "layer_least_direct_gap_eV": 1.56, "layer_least_direct_gap_at": "Γ", "layer_band_gap_hse06_eV": 3.91, "layer_ionisation_energy_eV": 7.74, "layer_electron_affinity_eV": 6.21, "layer_magnetic_order": "antiferromagnetic", "layer_thickness_between_outermost_nuclei_Å": 9.32, "layer_strain_when_freed_percent": {"least": -0.5, "greatest": 0.4}, "layer_spacing_in_the_crystal_Å": 7.79, "shortest_contact_between_layers_Å": 2.64}, "structure": {"free_layer": {"layer_group_in_its_standard_setting": "pbma", "cell": {"a": 8.306, "b": 9.025, "gamma": 90.0}, "columns": ["element", "x", "y", "height_Å", "moment_within_its_sphere_μB"], "atoms": [["Cu", 0.0732, 0.4994, -1.453, 0.67], ["Cu", 0.4268, 0.4994, -1.453, 0.67], ["Cu", 0.5732, 0.0006, -1.453, -0.67], ["Cu", 0.9268, 0.0006, -1.453, -0.67], ["Cu", 0.0732, 0.9994, 1.453, -0.67], ["Cu", 0.4268, 0.9994, 1.453, -0.67], ["Cu", 0.5732, 0.5006, 1.453, 0.67], ["Cu", 0.9268, 0.5006, 1.453, 0.67], ["Mo", 0.25, 0.7949, -2.991, -0.01], ["Mo", 0.75, 0.7051, -2.991, 0.01], ["Mo", 0.25, 0.2949, 2.991, 0.01], ["Mo", 0.75, 0.2051, 2.991, -0.01], ["Se", 0.25, 0.1802, -1.457, 0.0], ["Se", 0.75, 0.3198, -1.457, 0.0], ["Se", 0.25, 0.6802, 1.457, 0.0], ["Se", 0.75, 0.8198, 1.457, 0.0], ["O", 0.25, 0.7703, -4.659, 0.0], ["O", 0.75, 0.7297, -4.659, 0.0], ["O", 0.0767, 0.9, -2.559, -0.05], ["O", 0.4233, 0.9, -2.559, -0.05], ["O", 0.5767, 0.6, -2.559, 0.05], ["O", 0.9233, 0.6, -2.559, 0.05], ["O", 0.25, 0.611, -2.148, 0.11], ["O", 0.75, 0.889, -2.148, -0.11], ["O", 0.25, 0.3621, -0.865, 0.09], ["O", 0.75, 0.1379, -0.865, -0.09], ["O", 0.0908, 0.1146, -0.573, -0.07], ["O", 0.4092, 0.1146, -0.573, -0.07], ["O", 0.5908, 0.3854, -0.573, 0.07], ["O", 0.9092, 0.3854, -0.573, 0.07], ["O", 0.0908, 0.6146, 0.573, 0.07], ["O", 0.4092, 0.6146, 0.573, 0.07], ["O", 0.5908, 0.8854, 0.573, -0.07], ["O", 0.9092, 0.8854, 0.573, -0.07], ["O", 0.25, 0.8621, 0.865, -0.09], ["O", 0.75, 0.6379, 0.865, 0.09], ["O", 0.25, 0.111, 2.148, -0.11], ["O", 0.75, 0.389, 2.148, 0.11], ["O", 0.0767, 0.4, 2.559, 0.05], ["O", 0.4233, 0.4, 2.559, 0.05], ["O", 0.5767, 0.1, 2.559, -0.05], ["O", 0.9233, 0.1, 2.559, -0.05], ["O", 0.25, 0.2703, 4.659, 0.0], ["O", 0.75, 0.2297, 4.659, 0.0]], "relaxed_in": "r²SCAN+rVV10"}, "bulk_crystal": {"cell": {"a": 8.055, "b": 8.986, "c": 8.349, "beta": 104.83}, "sites": [["Cu", "4e", 0.1858, 0.008, 0.4728], ["Cu", "4e", 0.1882, 0.0073, 0.1192], ["Mo", "4e", 0.3792, 0.7082, 0.343], ["Se", "4e", 0.184, 0.1736, 0.7952], ["O", "4e", 0.0645, 0.1146, 0.6065], ["O", "4e", 0.0646, 0.109, 0.9222], ["O", "4e", 0.1129, 0.1418, 0.2788], ["O", "4e", 0.2832, 0.6053, 0.8206], ["O", "4e", 0.3192, 0.6022, 0.16], ["O", "4e", 0.3275, 0.6075, 0.5047], ["O", "4e", 0.3995, 0.2295, 0.1071]], "relaxed_in": "r²SCAN+rVV10", "starting_structure": "a measured one from the Crystallography Open Database"}}, "ground_state": {"method": "r²SCAN+rVV10", "program": "dft", "energy_above_hull_meV_per_atom": 19, "magnetic_order": "antiferromagnetic"}, "notes_on_the_results": {"notes": ["The layer's gap comes out indirect, with its valence top at a point 0.8 of the way from Γ to X and its conduction bottom at Γ, but by under 0.1 eV, too little for the method to settle.", "In HSE06, by the DFT code, at the same positions and without spin–orbit coupling, the layer's gap is 3.91 eV. The crystal's gap in HSE06 is 3.47 eV.", "Another pattern of opposed spins may be lower in the crystal.", "The shortest contact between the crystal's layers is Cu–O, which may be partly a chemical bond, unlike those in the van der Waals crystals of our tests."]}, "run_times": {"this_property": ["r²SCAN+rVV10 single point, 15 runs (44 atoms, spin-polarised): from 21 s (9 k-points, cell with vacuum) to 53 s (36 k-points) on 16 vCPUs (AMD EPYC), summing to 9.4 min.", "r²SCAN+rVV10 relaxation in a fixed cell, 5 runs (44 atoms, 9 k-points, spin-polarised, cell with vacuum): from 32 s to 77 s (both of those: 5 steps) on 16 vCPUs (AMD EPYC), summing to 4.8 min.", "r²SCAN+rVV10 single point with band energies, 3 runs (44 atoms, 9 k-points, spin-polarised, cell with vacuum): from 62 s (bands at 17 k-points) to 1.8 min (bands at 27 k-points) on 16 vCPUs (AMD EPYC), summing to 4.4 min.", "HSE06 single point with band energies, 2 runs (44 atoms, spin-polarised): 70 s (12 k-points, bands at 1 k-point) and 2.2 min (4 k-points, bands at 2 k-points, cell with vacuum) on 32 vCPUs (AMD EPYC).", "Together these used 6.7 vCPU-hours."]}}